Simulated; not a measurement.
{"formula": "Zn2NCl", "space_group": "Pna2_1", "property": "Bader charges", "method": {"name": "r²SCAN, with Bader's analysis of the density", "program": "our DFT code", "known_error": "In our tests on over 100 crystals, our DFT code's and VASP's mean charges of an element differed by 0.01 e in the median, and by about 0.3 e at most, in perchlorates, where our DFT code's match a calculation with all the electrons."}, "notes": ["Sites are numbered by element in the order of the structure's list, and are given only where an element's atoms differ by 0.05 e or more.", "A Bader charge is not an oxidation state: in a salt it's usually smaller, and in an alloy it also counts how the atoms share the space.", "Our own script averages the atoms' charges, and gives any maximum of the density on a bond between two like atoms of a non-metal or metalloid to those atoms.", "The remaining notes are on the crystal's structure and ground state.", "The gap in r²SCAN is typically 20 to 30% too narrow, by our tests."], "structure": {"cell": {"a": 6.117, "b": 7.412, "c": 5.95}, "sites": [["Zn", "4a", 0.0169, 0.0263, 0], ["Zn", "4a", 0.1096, 0.6671, 0.1895], ["N", "4a", 0.082, 0.1288, 0.7237], ["Cl", "4a", 0.0856, 0.615, 0.733]], "relaxed_in": "r²SCAN", "starting_structure": "a calculated one from the Materials Project"}, "values": {"mean_charges_e": {"Zn": 1.1, "N": -1.48, "Cl": -0.72}, "charges_of_unlike_sites_e": {"Zn1": 1.07, "Zn2": 1.12}, "mean_basin_volumes_Å3": {"Zn": 13.0, "N": 14.3, "Cl": 27.0}}, "ground_state": {"method": "r²SCAN", "program": "our DFT code", "energy_above_hull_meV_per_atom": 0, "magnetic_order": "none"}, "run_times": {"this_property": ["Our DFT code, r²SCAN single point with Bader charges (16 atoms, 150 k-points): 42 s on 4 vCPUs (AMD EPYC)."]}}